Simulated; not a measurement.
{"formula": "MoSi2", "space_group": "P6_222", "property": "a dopant's or impurity's charge states, levels and formation energy", "of": {"defect": "interstitial O"}, "series": ["Guests between the atoms in MoSi2 (P6_222)", "O between the atoms in different crystals"], "results": {"r²SCAN": {"method": {"name": "r²SCAN supercell at one k-point, searched from several starting structures in PBEsol, corrected for its size, and set against HSE06's band edges, with the energies of the states that are stable or nearly so from a larger supercell of 162 atoms at four k-points", "program": "VASP 6.6.1 for the supercells and the alignment of the band edges, and our DFT code for the host's permittivities, gap in HSE06 and competing phases, with our own scripts for the search, the relaxations and the size correction", "known_error": "As it's run here, against 10 measured levels of interstitials (all in Si or Ge), this method was 0.08 eV off on average, or 7% of the gap (18% at worst), where guessing mid-gap is 27% off. Any that it didn't find in the gap (2) count as at its edge. That passed our mark. For impurities of all sorts it missed our pass mark in Ge, since it lacked over a fifth of the levels and it often mistook the change from one guest to another: 29 levels were 24% of the gap off on average, and mostly too high. The tests of the method as it's run here weren't blind: the calculation, and our rules for which values count, were refined after results on those cases had been seen, though nothing was fitted to them. Formation energies were checked only for 8 interstitial 3d metals in Si, and were 0.43 eV (16%) from measured ones on average, and mostly too low.", "formation_energies": "They are VASP's, all raised by 0.07 eV, which is our DFT code's difference from it on single points at a charge of 0, each with its own elements. That is because VASP's PAW files here are lighter."}, "values": {"host_band_gap_in_HSE06_eV": 0.54, "stable_charges": [0, -2], "further_charges_may_be_stable": true, "transition_levels": [{"charges": "0/-2", "above_valence_band_eV": 0.46, "below_conduction_band_eV": 0.08}], "formation_energy_with_fermi_level_at_valence_band_top_eV": {"0": 5.03, "-2": 5.95}, "formation_energy_with_fermi_level_in_mid_gap_eV": 5.03, "growth_for_these_energies": {"favours_the_defect": "most", "chemical_potentials_from_elements_at_0_K_eV": {"O": -4.29}, "in_equilibrium_with": ["solid Mo₅Si₃ from the Materials Project", "solid SiO₂ from the Materials Project"]}}, "bader_charges": {"method": "Bader's partition of r²SCAN's density in our DFT code, on VASP's structures and spins, in units of e. They are usually much smaller than formal charges.", "doubt": "For this defect, or for many in silicon, our DFT code warned of the partition, or left some electrons in basins without a nucleus. So all these charges may be far off.", "by_the_cell's_charge": {"0": {"guest": -1.72, "nearest_neighbours": [{"element": "Mo", "count": 1, "mean_charge": 0.38, "in_the_perfect_crystal": 0.18}, {"element": "Si", "count": 2, "mean_charge": 0.6, "in_the_perfect_crystal": -0.09}]}, "−2": {"guest": -1.78, "nearest_neighbours": [{"element": "Mo", "count": 1, "mean_charge": 0.18, "in_the_perfect_crystal": 0.18}, {"element": "Si", "count": 3, "mean_charge": 0.43, "in_the_perfect_crystal": -0.09}]}}}, "second_code": {"method": "Our DFT code repeated the stable states in r²SCAN as single points on VASP's structures and spins, with its own PAW files and its own energies of the elements. It then searched each for a lower electronic state, with the spin free and the atoms held. The structures, the band edges, any change in a larger supercell and any hydrogen-like estimate are taken from the first calculation, so those aren't checked.", "formation_energy_from_the_elements_in_mid_gap": {"VASP_eV": 0.67, "dft_eV": 0.74, "difference_as_percent": 10.5}, "search_by_charge": {"0": "It found no state more than 0.05 eV lower.", "−2": "It found no state more than 0.05 eV lower."}}}, "HSE06": {"method": {"name": "HSE06 supercell at one k-point, with the atoms relaxed from where r²SCAN left them after a search in PBEsol, and corrected for its size, with r²SCAN's changes of energy in a larger supercell of 162 atoms at four k-points", "program": "Our DFT code, after the semilocal runs in VASP 6.6.1, with our own scripts for the search, the relaxations and the size correction", "known_error": "As it's run here, against 9 measured levels of interstitials (all in Si or Ge), this method was 0.13 eV off on average, or 12% of the gap (28% at worst), where guessing mid-gap is 26% off. Any that it didn't find in the gap (2) count as at its edge. That missed our pass mark, since it lacked over a fifth of the levels. It gave no value for 1 more. For impurities of all sorts it missed our pass mark in Ge, since it lacked over a fifth of the levels and it often mistook the change from one guest to another: 30 levels were 24% of the gap off on average, and mostly too high. The tests of the method as it's run here weren't blind: the calculation, and our rules for which values count, were refined after results on those cases had been seen, though nothing was fitted to them."}, "values": {"host_band_gap_eV": 0.54, "stable_charges": null, "transition_levels": [{"charges": "0/-2", "above_valence_band_eV": null, "below_conduction_band_eV": null}]}}, "DD-RSH-CAM": {"method": {"name": "DD-RSH-CAM supercell at one k-point, with the atoms relaxed from where r²SCAN left them after a search in PBEsol, and corrected for its size, with r²SCAN's changes of energy in a larger supercell of 162 atoms at four k-points", "program": "Our DFT code, after the semilocal runs in VASP 6.6.1, with our own scripts for the search, the relaxations and the size correction", "known_error": "As it's run here, against 9 measured levels of interstitials (all in Si or Ge), this method was 0.23 eV off on average, or 20% of the gap (54% at worst), and mostly too high, where guessing mid-gap is 26% off. Any that it didn't find in the gap (2) count as at its edge. That missed our pass mark, since it lacked over a fifth of the levels. It gave no value for 1 more. For impurities of all sorts it missed our pass mark in Ge, since it lacked over a fifth of the levels and it often mistook the change from one guest to another: 30 levels were 23% of the gap off on average, and mostly too high. The tests of the method as it's run here weren't blind: the calculation, and our rules for which values count, were refined after results on those cases had been seen, though nothing was fitted to them."}, "values": {"host_band_gap_eV": 0.36, "stable_charges": null, "transition_levels": [{"charges": "0/-2", "above_valence_band_eV": null, "below_conduction_band_eV": null}]}}}, "agreement": "This defect has settled charges or levels only in r²SCAN, so no other functional confirms them.", "formation_energy_from_the_elements_in_mid_gap": {"about": "The guest comes from its element at 0 K, and any atom that it replaces returns to its own, so no compound limits their chemical potentials. The Fermi level is in the middle of HSE06's gap, and each method has its own lowest charge there. The elements have r²SCAN's structures and magnetic orders in each method, but for weak moments and moves worth under 0.05 eV, and any change that r²SCAN found in a larger supercell is added in each. Unless it's noted otherwise, the r²SCAN and rev-vdW-DF2 values are VASP's, shifted by our DFT code's difference from it on single points in r²SCAN. The HSE06 value comes from the same code and supercells as its levels, with no dispersion forces. The rev-vdW-DF2 value comes from single points in VASP on r²SCAN's structures and spins, at each charge within 0.5 eV of the lowest in r²SCAN. HSE06's and rev-vdW-DF2's formation energies haven't been checked against measurements.", "r²SCAN": {"program": "VASP, shifted towards our DFT code", "charge": 0, "energy_eV": 0.74}, "HSE06": {"no_value": "It isn't settled in this method."}, "rev-vdW-DF2": {"program": "VASP, shifted towards our DFT code", "charge": 0, "energy_eV": 0.63}, "agreement": {"on_the_sign": "they agree", "spread_eV": 0.11, "spread_as_percent_of_the_mean_size": 16}}, "explaining_quantities": {"about": "These are for the first supercell, and the charges that came out stable, except those whose energy is only an estimate. Each functional relaxes from the last one's structure, and stops once it's predicted to gain under 8 meV more (16 in r²SCAN, after its first step), so distances may be a few hundredths of an Å off its own minimum, or still the last one's. One k-point can split bonds that should be equal, by as much as 6% for a soft centre in a narrow gap, and so a splitting of that size doesn't show a real distortion. A guest's move off its site may be false too. Orbitals are Kohn–Sham ones at the supercell's one k-point, which misses the band edges, and count from that functional's own valence-band top with no correction for the cell's charge, so they aren't transition levels. The nearest atoms needn't all be bonded.", "host_band_edges_on_r²SCAN's_structure_with_the_mean_potentials_aligned": {"r²SCAN": {"valence_band_top_eV": 0.0, "conduction_band_bottom_eV": 0.16}, "HSE06": {"valence_band_top_eV": -0.21, "conduction_band_bottom_eV": 0.32}}, "host_static_permittivity_in_r²SCAN_principal_values": [47.0, 55.0, 55.0], "r²SCAN": {"moments_and_shares": "within VASP's atomic spheres", "by_charge": {"0": {"no_atom_moved_in_this_functional": true, "nearest_atoms_Å": {"Si": [1.66, 1.69, 2.49], "Mo": [1.99]}, "largest_move_of_a_host_atom_Å": 0.42, "the_cell's_moment_μB": 0, "highest_filled_orbital": {"eV": -0.35, "percent_on_the_guest": 0}, "lowest_empty_orbital": {"eV": 0.47, "percent_on_the_guest": 2}}, "-2": {"no_atom_moved_in_this_functional": true, "nearest_atoms_Å": {"Si": [1.72, 1.72, 1.98], "Mo": [2.05]}, "largest_move_of_a_host_atom_Å": 0.37, "the_cell's_moment_μB": 0, "highest_filled_orbital": {"eV": -0.19, "percent_on_the_guest": 1}, "lowest_empty_orbital": {"eV": 0.56, "percent_on_the_guest": 0}}}}, "HSE06": {"moments_and_shares": "Hirshfeld's and Voronoi's, in our DFT code", "by_charge": {"0": {"is_settled": false, "nearest_atoms_Å": {"Si": [1.65, 1.68, 2.49], "Mo": [1.99]}, "largest_move_of_a_host_atom_Å": 0.41, "the_cell's_moment_μB": 0, "highest_filled_orbital": {"eV": -0.38, "percent_on_the_guest": 0}, "lowest_empty_orbital": {"eV": 0.86, "percent_on_the_guest": 2}}, "-2": {"is_settled": false, "nearest_atoms_Å": {"Si": [1.71, 1.71, 1.98], "Mo": [2.05]}, "largest_move_of_a_host_atom_Å": 0.37, "the_cell's_moment_μB": 0, "highest_filled_orbital": {"eV": -0.25, "percent_on_the_guest": 2}, "lowest_empty_orbital": {"eV": 0.93, "percent_on_the_guest": 0}}}}, "DD-RSH-CAM": {"moments_and_shares": "Hirshfeld's and Voronoi's, in our DFT code", "by_charge": {"0": {"is_settled": false, "nearest_atoms_Å": {"Si": [1.65, 1.68, 2.49], "Mo": [1.98]}, "largest_move_of_a_host_atom_Å": 0.41, "the_cell's_moment_μB": 0, "highest_filled_orbital": {"eV": -0.37, "percent_on_the_guest": 0}, "lowest_empty_orbital": {"eV": 0.65, "percent_on_the_guest": 2}}, "-2": {"is_settled": false, "nearest_atoms_Å": {"Si": [1.69, 1.69, 1.98], "Mo": [2.04]}, "largest_move_of_a_host_atom_Å": 0.37, "the_cell's_moment_μB": 0, "highest_filled_orbital": {"eV": -0.23, "percent_on_the_guest": 2}, "lowest_empty_orbital": {"eV": 0.73, "percent_on_the_guest": 0}}}}}, "structure": {"host": {"relaxed_in": "r²SCAN", "relaxed_by": "our DFT code", "cell": {"a": 4.584, "c": 6.577}, "sites": [["Mo", "3c", 0.5, 0, 0], ["Si", "6i", 0.1639, 0.3278, 0]], "starting_structure": "a calculated one from the Materials Project"}, "defect_in_r²SCAN": {"supercell_vectors_Å": [[0.0, -7.94, -6.577], [0.0, -7.94, 6.577], [-9.168, 0.0, -6.577]], "the_16_nearest_atoms_from_the_guest_by_charge_Å": {"0": [["Si", -1.17, 0.73, 0.92], ["Si", 0.19, -0.2, -1.66], ["Mo", 1.56, -0.87, 0.87], ["Si", 1.44, 1.88, 0.77], ["Si", -0.9, -2.19, 0.75], ["Si", -2.0, -1.44, -1.43], ["Si", 0.28, 2.49, -1.43], ["Mo", -2.12, 1.23, -1.53], ["Mo", 0.27, -2.8, -1.45], ["Mo", 2.58, 1.17, -1.45], ["Mo", 0.27, 1.2, 2.95], ["Si", 2.55, -1.44, -1.43], ["Si", 0.23, -1.46, 2.92], ["Mo", -3.17, -0.8, 0.76], ["Mo", -0.88, 3.19, 0.76], ["Si", -2.02, -0.19, 2.99]], "-2": [["Si", -0.37, 0.28, -1.65], ["Si", 0.99, 1.07, 0.91], ["Si", 0.79, -1.67, 0.71], ["Mo", -1.73, -0.35, 1.04], ["Si", 1.97, -1.12, -1.44], ["Si", -1.51, 2.23, 0.82], ["Mo", -0.27, -2.47, -1.55], ["Mo", 2.01, 1.65, -1.46], ["Si", -2.53, -1.07, -1.35], ["Mo", 0.81, -0.4, 2.99], ["Si", -0.32, 2.83, -1.39], ["Mo", 3.12, -0.4, 0.78], ["Mo", -2.62, 1.57, -1.41], ["Si", -1.47, -2.94, 0.77], ["Si", -1.47, 0.99, 3.01], ["Mo", 0.81, 3.57, 0.77]]}}}, "notes": {"on all the methods": ["Charges from 0 to −2 were calculated, in a supercell of 72 atoms whose images lie 10.3 Å apart. There, at one mean-value k-point, away from Γ, VASP relaxed 55 defect structures with PBEsol, and then, with r²SCAN, the best at each charge that the defect held. A relaxation stops, often at its first step in the second functional, once it is predicted to gain under 4 meV more in the first or 8 meV in the second (16 after its first step), and that gain is counted. One that runs out of steps may have up to 50 meV left. The size correction (after Kumagai and Oba) uses a static permittivity of 47 to 55 by axis. That permittivity may not be converged. Of the structures in PBEsol, 36 began from random places, at charges of 0, −1 and −2. Where PBEsol left other forms near the best there, the lowest few were relaxed in r²SCAN too. Last, three in PBEsol began from the best structure of a nearby charge. That stage, with its finds carried to nearby charges, lowered the first supercell's own state by 0.06 eV at −1. Since the first supercell's size can decide between close structures, three more of them, at charges of 0 and −2, were relaxed in r²SCAN in a larger one too. No clearly lower state came of that.", "No run was made at a positive charge, since the search stops where PBEsol shows no level of the defect's own for more holes, so such a state isn't ruled out. No sure result came of the search for a distortion that traps a hole at a charge of −2, so a lower state at a charge of −1 may have been missed.", "Only its likeliest places and some random ones were calculated, so a lower one may have been missed.", "A guest that takes a host atom's site, and leaves that atom between the others, can count as this defect too, but the search often misses such forms. The values aren't compared with those of the two as separate defects, which may cost less.", "Only the nearest neighbours are listed, so longer bonds may be left out.", "Every value leaves out spin–orbit coupling, which in r²SCAN hardly changes the host's gap.", "The host was relaxed with its symmetry kept. On a coarser k-mesh that both codes took, VASP's gap with the supercell's PAW files differs from our DFT code's in HSE06 by +0.002 eV (+0.4%), and in DD-RSH-CAM by −0.005 eV (−1.4%).", "DD-RSH-CAM's share of exact exchange comes from the electronic permittivity in r²SCAN, and wasn't made self-consistent. Fitted to the screening in the random-phase approximation on r²SCAN's bands, its inverse range is 1.50 Å⁻¹.", "The search can still miss a lower structure. In 91 settled defects of a random sample, twelve further random starting structures at each charge that they held lowered the least energy at some Fermi level by over 0.1 eV in 11, in r²SCAN's first supercell. The median of those falls was 0.4 eV (17% of the gap), and the largest 1.9 eV. Counting unstable charges too, 27 of 424 states fell by over 0.1 eV. This record's values include no such further random structures.", "At a charge of −1, the stage with random starts replaced the search's earlier state, for a gain of under 0.5 eV. That earlier state didn't go on to any larger supercell or hybrid, where it could be the lower. ", "To scale any error here, 0.1 eV is 19% of this crystal's gap in HSE06. The tests and other runs of ours that the methods' notes cite mostly used earlier builds of the programs."], "on r²SCAN": ["Aligned by the mean electrostatic potential, HSE06's valence-band top lies 0.21 eV below r²SCAN's, and its conduction-band bottom 0.16 eV above r²SCAN's, whose gap is 0.16 eV with the supercell's settings. Unless it is said below, a deep level stays put while those edges move, so its depth changes by that edge's shift.", "With r²SCAN, VASP also relaxed the states that are stable or nearly so in a larger supercell, of 162 atoms whose images lie 13.2 Å apart, and corrected them likewise. That changed their energies by +0.07 eV at 0 and −0.08 eV at −2. In that cell they and the perfect crystal were last relaxed with four k-points in place of one, which by itself changed their energies by up to 0.04 eV. The results include those changes, while the structures are the first cell's. Any other charge takes the change of the nearest one that was repeated. Counting from the valence-band top, the first cell alone gave (0/−2) unsettled at 0.53 eV.", "The level (0/−2) is where those two charges cross, but the charge −1 may be stable between them, since no sure result came of the search for a distortion that traps its hole. The charge of 0 may not be stable at all, since the state at a charge of −1 may lie lower.", "At a charge of −2, it has 3 Si at 1.72 to 1.98 Å and 1 Mo at 2.05 Å. At a charge of 0, it has 2 Si at 1.66 to 1.69 Å and 1 Mo at 1.99 Å.", "From its element at 0 K, whatever else that would form, it costs 4.29 eV less.", "These further numbers aren't settled. A state at a charge of −1 isn't counted, since a carrier might trap itself more deeply. If it is counted, then by r²SCAN's own states, at 0, −1 and −2, the metastable (−1/−2) lies 0.26 eV below the conduction-band bottom.", "O₂ is taken as no richer than at 1000 K and 1 bar, and all else is at 0 K.", "The level (0/−2) lies inside r²SCAN's own conduction band, and would leave the gap if it moved with that edge to HSE06's. The level (0/−2) lies so near the conduction-band bottom that the charge −2 may not be stable.", "The chemical potentials rest on energies at 0 K in r²SCAN, by our DFT code, of the elements, the host and any competing phases, each relaxed within its symmetry and searched for lower magnetic states in small cells. Those phases were picked from lists of known and predicted crystals by earlier calculations and learned potentials' estimates, so one may have been missed. Unmeasured cells that seem to be only the host with a little of the guest weren't counted."], "on HSE06": ["Our DFT code then relaxed the perfect cell and three of the defect's structures in HSE06, on the same lattice. The perfect cell's atoms hardly moved. The valence-band top and the gap of 0.54 eV are HSE06's by our DFT code for the crystal's own cell, whose atoms were relaxed likewise, but on a k-mesh and with its symmetry kept. That hardly changed the gap.", "At each structure's end our DFT code searched for a lower electronic state, with the net spin free. The atoms were held in that search, so it can miss a state that is lower only once they have moved. For the states that count it found none more than 0.03 eV lower.", "With r²SCAN, VASP also relaxed the states that are stable or nearly so in a larger supercell, of 162 atoms whose images lie 13.2 Å apart, and corrected them likewise. That changed their energies by +0.07 eV at 0 and −0.08 eV at −2. In that cell they and the perfect crystal were last relaxed with four k-points in place of one, which by itself changed their energies by up to 0.04 eV. HSE06 wasn't run in that cell, and its energies at those charges are given the same changes. Any other charge takes the change of the nearest one that was repeated.", "As the Fermi level rises through the gap, the defect's charge seems to go from 0 to −2. (0/−2) isn't settled: at a charge of −1, no sure result came of the search for a distortion that traps its hole. Whatever that state's energy, the charges 0 and −2 cross 0.38 eV above the valence-band top and 0.15 eV below the conduction-band bottom. The charge of 0 may not be stable at all, since the state at a charge of −1 may lie lower. No positive state was found to be stable in the gap.", "Counting from the valence-band top, the study from r²SCAN's energies, in the same gap, has (0/−2) unsettled at 0.46 eV.", "At a charge of −2, it has 3 Si at 1.71 to 1.98 Å and 1 Mo at 2.05 Å. At a charge of 0, it has 2 Si at 1.65 to 1.68 Å and 1 Mo at 1.99 Å.", "The defect's own relaxation in HSE06 gained 0.02 eV at 0 and 0.02 eV at −2.", "These further numbers aren't settled. A state at a charge of −1 isn't counted, since a carrier is held only weakly or loosely, and a distortion that wasn't calculated might trap it. If it is counted, then by HSE06's own states, at 0, −1 and −2, the metastable (−1/−2) lies 0.16 eV above the valence-band top, and the uncounted state at a charge of −1 misses being stable by 0.22 eV."], "on DD-RSH-CAM": ["Our DFT code then relaxed the perfect cell and three of the defect's structures in DD-RSH-CAM, on the same lattice. The perfect cell's atoms hardly moved. The valence-band top and the gap of 0.36 eV are DD-RSH-CAM's by our DFT code for the crystal's own cell, whose atoms were relaxed likewise, but on a k-mesh and with its symmetry kept. That hardly changed the gap. DD-RSH-CAM's share of exact exchange falls from 100% at short range to 4% at long range, which is the inverse of the crystal's electronic permittivity, and is half way between at 0.3 Å. Where a band edge is made of d levels whose shell isn't full, DD-RSH-CAM's gap can be far too wide: by 1 to 3 eV in the monoxides from MnO to NiO (Liu et al., 2020, J. Phys.: Condens. Matter 32, 015502). In our tests it is 0.7 eV too wide in TiO₂, whose shell is empty, and in LiCoO₂, whose cobalt has no moment, it is 6.5 eV where HSE06 gives 4.2.", "At each structure's end our DFT code searched for a lower electronic state, with the net spin free. The atoms were held in that search, so it can miss a state that is lower only once they have moved. For the states that count it found none more than 0.03 eV lower.", "With r²SCAN, VASP also relaxed the states that are stable or nearly so in a larger supercell, of 162 atoms whose images lie 13.2 Å apart, and corrected them likewise. That changed their energies by +0.07 eV at 0 and −0.08 eV at −2. In that cell they and the perfect crystal were last relaxed with four k-points in place of one, which by itself changed their energies by up to 0.04 eV. DD-RSH-CAM wasn't run in that cell, and its energies at those charges are given the same changes. Any other charge takes the change of the nearest one that was repeated.", "As the Fermi level rises through the gap, the defect's charge seems to go from 0 to −2. (0/−2) isn't settled: at a charge of −1, no sure result came of the search for a distortion that traps its hole. Whatever that state's energy, the charges 0 and −2 cross 0.29 eV above the valence-band top and 0.07 eV below the conduction-band bottom. The charge of 0 may not be stable at all, since the state at a charge of −1 may lie lower. No positive state was found to be stable in the gap.", "Counting from the valence-band top, the study from r²SCAN's energies, in HSE06's gap of 0.5 eV, has (0/−2) unsettled at 0.46 eV.", "At a charge of −2, it has 3 Si at 1.69 to 1.98 Å and 1 Mo at 2.04 Å. At a charge of 0, it has 2 Si at 1.65 to 1.68 Å and 1 Mo at 1.98 Å.", "The defect's own relaxation in DD-RSH-CAM gained 0.02 eV at 0 and 0.03 eV at −2.", "These further numbers aren't settled. A state at a charge of −1 isn't counted, since a carrier is held only weakly or loosely, and a distortion that wasn't calculated might trap it. If it is counted, then by DD-RSH-CAM's own states, at 0, −1 and −2, the metastable (−1/−2) lies 0.05 eV above the valence-band top, and the uncounted state at a charge of −1 misses being stable by 0.23 eV."]}, "run_times": ["HSE06 single point, with a search for lower states, in our DFT code (72 atoms): 1,556 s on 8 vCPUs (Intel Xeon).", "HSE06 relaxation, with a search for lower states, in our DFT code, 4 runs (72 to 73 atoms): 222 to 2,207 s each on 8 vCPUs (AMD EPYC, Intel Xeon).", "HSE06 band edges of the host in our DFT code, 2 runs (9 atoms): 14 to 22 s each on 16 vCPUs (Intel Xeon).", "HSE06 relaxation of the host's own cell in our DFT code (9 atoms): 14 s on 8 vCPUs (AMD EPYC).", "DD-RSH-CAM single point, with a search for lower states, in our DFT code (72 atoms): 1,546 s on 8 vCPUs (Intel Xeon).", "DD-RSH-CAM relaxation, with a search for lower states, in our DFT code, 4 runs (72 to 73 atoms): 224 to 2,601 s each on 8 vCPUs (Intel Xeon).", "DD-RSH-CAM band edges of the host in our DFT code, 2 runs (9 atoms): 29 to 32 s each on 16 vCPUs (Intel Xeon).", "DD-RSH-CAM relaxation of the host's own cell in our DFT code (9 atoms): 30 s on 8 vCPUs (Intel Xeon).", "HSE06 single point of a reference in our DFT code (2 atoms): 10 s on 8 vCPUs (AMD EPYC).", "r²SCAN single point, with a search for lower states, in our DFT code, 3 runs (72 to 73 atoms): 48 to 111 s each on 8 vCPUs (AMD EPYC, Intel Xeon).", "r²SCAN single point of a reference in our DFT code (2 atoms): 9 s on 8 vCPUs (AMD EPYC)."]}